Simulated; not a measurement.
{"formula": "BaTa6O16", "space_group": "Amm2", "property": "spin–orbit splittings at the band edges", "method": {"name": "r²SCAN with spin–orbit coupling", "program": "dft", "known_error": "In our tests on 11 semiconductors with no atom heavier than tellurium, r²SCAN's split-off energies were typically 5% under the measured ones (in Carrier and Wei, arXiv:cond-mat/0403409), while its gaps are usually too narrow, and its spin splittings have had only one test against measurement (Sakano et al., arXiv:1205.3005)."}, "notes": ["The bands, and so the gap, were made self-consistent with spin–orbit coupling, with no atom moved.", "Coordinates of k are in the reciprocal axes of the conventional cell.", "The remaining notes are on the crystal's structure and ground state.", "The gap in r²SCAN is typically 20 to 30% too narrow, by our tests."], "values": {"r²SCAN_gap_without_the_coupling_eV": 2.75, "r²SCAN_gap_with_the_coupling_eV": 2.73, "valence_top_at": "near k = (0.5, 0.04, 1)", "conduction_bottom_at": "near k = (0, 0.5, 0.5)", "valence_spin_splitting_meV": 1, "valence_spin_splitting_coefficient_α_eV_Å": "under 0.05", "conduction_spin_splitting_meV": 1, "conduction_spin_splitting_coefficient_α_eV_Å": 0.12}, "structure": {"cell": {"a": 3.882, "b": 10.283, "c": 15.124}, "sites": [["Ba", "2a", 0, 0, -0.0001], ["Ta", "2b", 0.5, 0, 0.1943], ["Ta", "2b", 0.5, 0, 0.4074], ["Ta", "4e", 0.5, 0.1852, 0.5848], ["Ta", "4e", 0.5, 0.1858, 0.8334], ["O", "2a", 0, 0, 0.1856], ["O", "2a", 0, 0, 0.4032], ["O", "2b", 0.5, 0, 0.5427], ["O", "2b", 0.5, 0, 0.8777], ["O", "4d", 0, 0.1763, 0.8516], ["O", "4d", 0, 0.1908, 0.5812], ["O", "4e", 0.5, 0.1225, 0.2944], ["O", "4e", 0.5, 0.1269, 0.0951], ["O", "4e", 0.5, 0.1504, 0.7112], ["O", "4e", 0.5, 0.1983, 0.4473]], "relaxed_in": "r²SCAN", "starting_structure": "a calculated one from the Materials Project"}, "ground_state": {"method": "r²SCAN", "program": "dft", "energy_above_hull_meV_per_atom": 7, "magnetic_order": "none"}, "notes_on_the_results": {"notes": ["Without the coupling, neither edge is a threefold level that lies clear of the other bands, so no split-off energy is given.", "Spins at the valence edge: the band's two branches lie within 1 meV of each other. Near the zone-boundary point k = (0.5, 0, 1) they have no splitting that is linear in k, or one with a coefficient under 0.05 eV Å.", "Spins at the conduction edge: the band's two branches lie within 1 meV of each other. Near the zone-boundary point k = (0, 0.5, 0.5) they part by 2αk, with a linear coefficient α of 0.12 eV Å along [1 0 0] and next to nothing across it. The spins keep mostly to one axis, along [0 3 −1]. Their component along it makes up 98% of their squared length, with each direction of k weighted by its splitting squared. The points that are equivalent to it, or nearly, have other axes, and over them all the share is 78%."]}, "run_times": {"this_property": ["r²SCAN+SOC single point with band energies (23 atoms, 40 k-points, with a search for the band edges): 7.2 min on 16 vCPUs (AMD EPYC)."]}}